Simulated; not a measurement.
{"formula": "La3AlO6", "space_group": "Cmc2_1", "property": "point defect", "of": {"defect": "interstitial La"}, "method": {"name": "DD-RSH-CAM supercell at one k-point, with the atoms held where r²SCAN left them after a search in PBEsol, and corrected for its size", "program": "VASP 6.6.1, with our DFT code for the band gap and the permittivities, and pydefect 0.10.1 for the correction", "known_error": "This sort of defect wasn't checked systematically, but donors' levels deeper than 0.1 eV were 0.4 eV from measured ones on average, and anion vacancies' 0.2 eV."}, "notes": ["Charges from +3 to −1 were calculated, in a supercell of 80 atoms whose images lie 10.9 Å apart. There, at one mean-value k-point, away from Γ, VASP relaxed 17 defect structures with PBEsol, and then, with r²SCAN, the best at each charge that the defect held. A relaxation stops, often at its first step in the second functional, once it is predicted to gain under 4 meV more in the first or 8 meV in the second, and that gain is counted. One that runs out of steps may have up to 50 meV left. The size correction (after Kumagai and Oba) uses a static permittivity of 16.1 to 18.8 by axis.", "Each charge's spin was chosen at a k-point that splits degenerate levels, and in PBEsol unless another came close there, so a higher one may be the true one. Only its likeliest places were calculated, so a lower one may have been missed. Only the nearest neighbours are listed, so longer bonds may be left out.", "In our tests on nine oxides of Zn, Cd or main-group metals, DD-RSH-CAM's gap was always wider than the measured one, by 0.7 eV on average. So this gap may be too wide, and levels may lie nearer one edge or both than is given.", "The remaining notes are on the crystal's structure and ground state.", "The gap in r²SCAN is typically 20 to 30% too narrow, by our tests."], "structure": {"cell": {"a": 9.367, "b": 11.782, "c": 5.637}, "sites": [["La", "4a", 0, 0.1062, 0], ["La", "8b", 0.1929, 0.3924, 0.0357], ["Al", "4a", 0, 0.307, 0.5763], ["O", "4a", 0, 0.2875, 0.2642], ["O", "4a", 0, 0.4487, 0.6876], ["O", "8b", 0.147, 0.2418, 0.726], ["O", "8b", 0.159, 0.0107, 0.2715]], "relaxed_in": "r²SCAN", "starting_structure": "a calculated one from the Materials Project"}, "values": {"host_band_gap_eV": 7.16, "stable_charges": [3, 2, 1, 0, -1], "transition_levels": [{"charges": "+3/+2", "above_valence_band_eV": 5.23, "below_conduction_band_eV": 1.93}, {"charges": "+2/+1", "above_valence_band_eV": 5.7, "below_conduction_band_eV": 1.45}, {"charges": "+1/0", "above_valence_band_eV": 5.94, "below_conduction_band_eV": 1.22}, {"charges": "0/-1", "above_valence_band_eV": 6.85, "below_conduction_band_eV": 0.3}]}, "ground_state": {"method": "r²SCAN", "program": "our DFT code", "energy_above_hull_meV_per_atom": 23, "magnetic_order": "none"}, "notes_on_the_results": {"notes": ["VASP then ran DD-RSH-CAM on five of the defect's structures and on the perfect cell, with the atoms held. Those are the states that were stable in r²SCAN or might become so, with any other spin that lay lowest in PBEsol but that neither of the two could hold, and the hybrid hasn't tested any other charge. The valence-band top is the perfect cell's highest level, moved by r²SCAN's step from its k-point to the true top, and the gap of 7.2 eV is DD-RSH-CAM's by our DFT code. DD-RSH-CAM's share of exact exchange falls from 100% at short range to 26% at long range, which is the inverse of the crystal's electronic permittivity, and is half way between at 0.3 Å.", "As the Fermi level rises through the gap, the defect's charge goes from +3 to +2, then +1, then 0, then −1. (+3/+2) lies 5.23 eV above the valence-band top and 1.93 eV below the conduction-band bottom. (+2/+1) lies 5.70 eV above the valence-band top and 1.45 eV below the conduction-band bottom. (+1/0) lies 5.94 eV above the valence-band top and 1.22 eV below the conduction-band bottom. (0/−1) lies 6.85 eV above the valence-band top and 0.30 eV below the conduction-band bottom.", "Counting from the valence-band top, the study from r²SCAN's energies, in HSE06's gap of 5.8 eV, has (+3/+2) at 4.18 eV; (+2/+1) at 4.58 eV; (+1/0) at 4.77 eV; (0/−1) at 5.50 eV. That puts (+3/+2) 1.62 eV, (+2/+1) 1.22 eV, (+1/0) 1.03 eV and (0/−1) 0.30 eV below HSE06's conduction-band bottom.", "At a charge of +3, it has 7 O at 2.36 to 2.55 Å and 1 Al at 2.69 Å, and 2 La atoms have moved 0.7 to 0.9 Å away from it. At a charge of +2, with one unpaired electron and 71% of the atoms' spin on two La, it has 7 O at 2.40 to 2.68 Å and 1 Al at 2.68 Å, and one La atom has moved 0.9 Å away from it. At a charge of +1, it has 6 O at 2.17 to 2.59 Å, and one Al atom has moved 1.3 Å away from it. At a charge of 0, with one unpaired electron and 46% of the atoms' spin on one La, it has 6 O at 2.23 to 2.61 Å, and one Al atom has moved 1.3 Å away from it. At a charge of −1, it has 7 O at 2.43 to 2.53 Å and 1 Al at 2.64 Å.", "At a charge of −1 at least one starting structure didn't settle, or rearranged the whole cell, and is left out. Where La has a partly filled d or f shell, its levels are less sure, since its structures and spins come from semilocal functionals, and a hybrid too can misplace such a shell. Much of the conduction-band bottom lies on La, whose 4f levels r²SCAN misplaces, so the defect's levels are less sure than usual."]}, "run_times": {"this_property": ["Our DFT code, r²SCAN DFPT permittivity and Born charges with their ground state (20 atoms, 32 k-points, further k-points of its own for the field's response): 16 s on 16 vCPUs (AMD EPYC).", "Our DFT code, RPA@r²SCAN dielectric matrix at one q-point with its ground state (20 atoms, 2 k-points, 1,298 empty bands, 150 eV screening cutoff): 35 s on 16 vCPUs (AMD EPYC).", "Our DFT code, DD-RSH-CAM single point (20 atoms, 16 k-points): 66 s on 16 vCPUs (AMD EPYC).", "Our DFT code, r²SCAN single point (20 atoms, 32 k-points): 15 s on 4 vCPUs (AMD EPYC).", "Our DFT code, HSE06 single point (20 atoms, 16 k-points): 80 s on 16 vCPUs (AMD EPYC).", "Our DFT code, r²SCAN single point with band energies (20 atoms, 54 k-points, bands at 4 k-points): 22 s on 4 vCPUs (AMD EPYC).", "Our DFT code, r²SCAN DFPT Γ-point phonons, permittivity and Born charges with their ground state (20 atoms, 32 k-points, further k-points of its own for the field's response): 48 s on 16 vCPUs (AMD EPYC).", "pydefect, finite-size charge corrections, 21 runs: 2 to 4 s each on 4 vCPUs, summing to 56 s.", "Its runs, timed or not, include those on the perfect crystal, and the semilocal search for the defect's structures."]}}